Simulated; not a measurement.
{"formula": "Ca4Al6O12(SO4)", "space_group": "I-43m", "property": "electric field gradients and quadrupole couplings", "method": {"name": "r²SCAN", "program": "dft", "known_error": "In our tests on 74 crystals, 83 quadrupole couplings of various elements lay typically 10% from the measured ones, and within 25% four times in five, though small ones can be far off."}, "notes": ["The gradients are for atoms at rest. Vzz is the tensor's principal value of largest size. A coupling is the size of eQVzz/h, for the isotope's tabulated quadrupole moment Q (Stone, IAEA, INDC(NDS)-0833, 2021). A site's number counts its element's sites in the structure's order.", "The remaining notes are on the crystal's structure and ground state.", "The gap in r²SCAN is typically 20 to 30% too narrow, by our tests."], "structure": {"cell": {"a": 9.083}, "sites": [["Ca", "8c", 0.1873, 0.1873, 0.1873], ["Al", "12d", 0.25, 0.5, 0], ["S", "2a", 0, 0, 0], ["O", "8c", 0.4058, 0.4058, 0.4058], ["O", "24g", 0.1463, 0.1463, 0.4289]], "relaxed_in": "r²SCAN", "starting_structure": "a calculated one from the Materials Project"}, "values": {"sites": {"Ca": {"Vzz_1e21_V_per_m2": 3.66, "asymmetry": 0.0, "isotope": "43Ca", "quadrupole_coupling_size_MHz": 3.61, "highest_NQR_line_MHz": 0.774}, "Al": {"Vzz_1e21_V_per_m2": 0.66, "asymmetry": 0.0, "Vzz_axis": "along ⟨100⟩", "isotope": "27Al", "quadrupole_coupling_size_MHz": 2.35, "highest_NQR_line_MHz": 0.706}, "S": {"Vzz_1e21_V_per_m2": 0.0}, "O1": {"Vzz_1e21_V_per_m2": 11.9, "asymmetry": 0.0, "isotope": "17O", "quadrupole_coupling_size_MHz": 7.37, "highest_NQR_line_MHz": 2.21}, "O2": {"Vzz_1e21_V_per_m2": 2.6, "asymmetry": 0.4, "isotope": "17O", "quadrupole_coupling_size_MHz": 1.61, "highest_NQR_line_MHz": 0.469}}}, "ground_state": {"method": "r²SCAN", "program": "dft", "energy_above_hull_meV_per_atom": 37, "magnetic_order": "none"}, "notes_on_the_results": {"notes": ["Among the atoms of Al, Vzz lies along 3 different directions.", "By Löwdin's projections, Al's p orbital along the axis of Vzz holds 0.38 electrons, and the two across it 0.41 each on average. These counts move charge from anions to cations, so they compare only between sites with like neighbours, and to about 0.03 electron. In our tests an imbalance of under 0.2 electron followed the gradient poorly.", "The remaining notes are on the crystal's structure and ground state.", "Another structure of this formula, one from the Materials Project in space group Aem2, lies 28 meV per atom below the crystal."]}, "run_times": {"this_property": ["r²SCAN single point with electric field gradients (27 atoms, 5×5×5 k-mesh): 10 s on 4 vCPUs (AMD EPYC).", "r²SCAN single point (27 atoms, 5×5×5 k-mesh): 18 s on 4 vCPUs (AMD EPYC).", "Together these used 1.9 vCPU-minutes."]}}